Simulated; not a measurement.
{"formula": "Tl2CuCdF6", "space_group": "I4/mmm", "property": "effective masses", "method": {"name": "r²SCAN without spin–orbit coupling or phonons, as the bare bands' conductivity masses, averaged over each edge's carriers at 300 K", "program": "The DFT code and BoltzTraP2 26.3.1"}, "notes": ["A carrier's mass is the harmonic mean over directions.", "The distance to the next band is the least at one k-point, among the states within 0.1 eV of the edge.", "The masses are averaged over magnetic domains.", "The moments are held in their order, which a real crystal may have lost at 300 K. Another order, even of nearly the same energy, can halve or double a heavy mass.", "Values are capped at 50 mₑ. A heavier mass is only rough, and the interpolation's noise can make it far too light.", "The remaining notes are on the crystal's structure and ground state.", "r²SCAN can choose the wrong magnetic order, or give one to a crystal that really has none."], "caution": "Some of these results are doubtful; see the notes after them.", "values": {"electron_mass_mₑ": "over 50", "electron_masses_by_direction_mₑ": {"in the ab plane": "over 50", "along c": "over 50"}, "electron_density_of_states_mass_mₑ": 29, "effective_density_of_conduction_states_at_300_K_per_cm3": 3.9e+21, "distance_to_the_next_conduction_band_of_its_spin_eV": 1.85, "hole_mass_mₑ": 3.4, "hole_masses_by_direction_mₑ": {"in the ab plane": 6.9, "along c": 1.7}, "hole_density_of_states_mass_mₑ": 3.6, "effective_density_of_valence_states_at_300_K_per_cm3": 1.7e+20, "distance_to_the_next_valence_band_of_its_spin_eV": 0.58}, "structure": {"cell": {"a": 5.885, "c": 8.966}, "sites": [["Tl", "4d", 0, 0.5, 0.25], ["Cu", "2a", 0, 0, 0], ["Cd", "2b", 0, 0, 0.5], ["F", "4e", 0, 0, 0.2577], ["F", "8h", 0.2303, 0.2303, 0]], "relaxed_in": "r²SCAN", "starting_structure": "a calculated one from the Alexandria database"}, "ground_state": {"method": "r²SCAN", "program": "dft", "energy_above_hull_meV_per_atom": 9, "magnetic_order": "antiferromagnetic"}, "notes_on_the_results": {"notes": ["Electrons: 50 mₑ in the ab plane and 250 along c, with a harmonic mean of 69. Their density-of-states mass, with all bands and valleys, is 28.7 mₑ. At the edge's own wavevector, the next band of its spin lies 2.83 eV higher. Among the states within 0.1 eV of the edge, that vertical distance falls to about 1.85 eV.", "HSE06 puts a band edge in another valley, so the masses may differ from these.", "The gap of these bands, 1.38 eV, is well under HSE06's, 4.26, but HSE06 can overstate the gaps of such compounds, so either may be the nearer.", "The magnetic cell is twice as large as the crystal's primitive cell. That folds the bands, so the next band can be the same one, brought from another wavevector.", "The remaining notes are on the crystal's structure and ground state.", "Without a U, the gap in r²SCAN of a compound with moments on an open d shell can be several times too narrow."], "on_the_method": {"known_error": "We have no test on magnets or on bands as narrow as its electrons' and holes', whose masses depend strongly on the functional, and whose real carriers often hop as small polarons."}}, "run_times": {"this_property": ["r²SCAN single point with band energies, 6 runs (20 atoms, 216 k-points, spin-polarised): from 32 s (bands at 50 k-points) to 75 s (bands at 320 k-points) on 16 vCPUs (Intel Xeon), summing to 4.8 min.", "BoltzTraP2, band interpolation and Boltzmann transport (20 atoms, 4 bands, 193 irreducible k-points): 3 s on 4 vCPUs (AMD EPYC).", "Together these used 76 vCPU-minutes."]}}